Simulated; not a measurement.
{"formula": "Mg2OSe", "space_group": "Pmmn", "property": "Bader charges", "method": {"name": "r²SCAN, with Bader's analysis of the density", "program": "our DFT code", "known_error": "In our tests on over 100 crystals, our DFT code's and VASP's mean charges of an element differed by 0.01 e in the median, and by about 0.3 e at most, in perchlorates, where our DFT code's match a calculation with all the electrons."}, "notes": ["A Bader charge is not an oxidation state: in a salt it's usually smaller, and in an alloy it also counts how the atoms share the space.", "Our own script averages the atoms' charges, and gives any maximum of the density on a bond between two like atoms of a non-metal or metalloid to those atoms.", "The remaining notes are on the crystal's structure and ground state.", "The gap in r²SCAN is typically 20 to 30% too narrow, by our tests."], "structure": {"origin_choice": 2, "cell": {"a": 3.684, "b": 4.047, "c": 8.092}, "sites": [["Mg", "2a", 0.25, 0.25, 0.1697], ["Mg", "2b", 0.25, 0.75, 0.4538], ["O", "2a", 0.25, 0.25, 0.4237], ["Se", "2a", 0.25, 0.25, 0.8339]], "relaxed_in": "r²SCAN", "starting_structure": "a calculated one from the Alexandria database"}, "values": {"mean_charges_e": {"Mg": 1.72, "O": -1.76, "Se": -1.68}, "mean_basin_volumes_Å3": {"Mg": 5.3, "O": 15.9, "Se": 33.7}}, "ground_state": {"method": "r²SCAN", "program": "our DFT code", "energy_above_hull_meV_per_atom": 71, "magnetic_order": "none"}, "run_times": {"this_property": ["Our DFT code, r²SCAN single point with Bader charges (8 atoms, 320 k-points): 9 s on 4 vCPUs (AMD EPYC)."]}}